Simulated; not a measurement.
{"formula": "YNi4Pt", "space_group": "F-43m", "property": "relaxed structure and formation energy", "method": {"name": "r²SCAN", "program": "dft", "known_error": "On magnetic metals in our tests, it missed measured formation enthalpies by 0.08 eV per atom and volumes by 2% on average. Its competing phases and elements may have used any of our builds. Put on one zero, their energies agreed within 0.13 meV per atom in nine of ten, but about one magnetic run in fifty ended in another state."}, "notes": ["A learned potential took the relaxation's first steps, and DFT finished it. No distortion of lower symmetry was looked for, except any that an order of spins or orbitals brings, so the crystal may be unstable against one.", "The values with spin–orbit coupling rest on a further run, with no atom moved and the spins started along c. All the others leave it out.", "The hull is built from a list of measured and predicted phases of these elements, in the same method. Most of those were relaxed by a learned potential and then loosely by DFT, which in a few left the potential's cell as it was.", "In our tests the cohesive energies of 22 transition metals missed by 0.4 eV per atom on average, and a compound carries its elements' errors in proportion.", "The states at the Fermi level are averaged over about 0.1 eV.", "The formation energy is relative to hcp Y (ferromagnetic in r²SCAN, unlike the real metal; the moments lower that metal by about 40 meV per Y atom), ferromagnetic fcc Ni and fcc Pt.", "r²SCAN can give a metal moments that are too large, or that the real one lacks, and can choose the wrong order."], "structure": {"cell": {"a": 6.874}, "sites": [["Y", "4a", 0, 0, 0], ["Ni", "16e", 0.6228, 0.6228, 0.6228], ["Pt", "4c", 0.25, 0.25, 0.25]], "relaxed_in": "r²SCAN", "before_relaxation": {"source": "a calculated one from the Alexandria database", "space_group": "F-43m", "cell": {"a": 6.927}, "sites": [["Y", "4a", 0, 0, 0], ["Ni", "16e", 0.6236, 0.6236, 0.6236], ["Pt", "4c", 0.25, 0.25, 0.25]]}}, "values": {"formation_energy_eV_per_atom": -0.372, "energy_above_hull_meV_per_atom": 99, "cohesive_energy_eV_per_atom": 5.11, "band_gap_eV": 0.0, "states_at_fermi_level_per_eV_per_atom": 1.02, "unenhanced_sommerfeld_coefficient_mJ_per_K2_per_mol_of_atoms": 2.41, "density_g_per_cm3": 10.61, "volume_Å3_per_atom": 13.53, "magnetic_order": "ferromagnetic", "kind_of_order_is_decided_in_this_method": true, "net_moment_μB_per_formula_unit": 2.01, "formation_energy_with_spin_orbit_eV_per_atom": -0.367, "band_gap_with_spin_orbit_eV": 0.0, "states_at_fermi_level_with_spin_orbit_per_eV_per_atom": 1.0, "dimensions_of_bonding": 3, "is_polar": false, "nearest_neighbours_Å": {"Ni–Ni": 2.39, "Ni–Pt": 2.85, "Y–Ni": 2.85}, "neighbours": {"Y": "12 Ni at 2.85 Å and 4 Pt at 2.98 Å", "Ni": "6 Ni (3 at 2.39 and 3 at 2.47 Å), 3 Pt at 2.85 Å and 3 Y at 2.85 Å [icosahedron]", "Pt": "12 Ni at 2.85 Å and 4 Y at 2.98 Å"}, "lowest_mixture_of_other_formulas": [{"formula": "Ni", "share_of_atoms": 0.458}, {"formula": "Y3Pt4", "space_group": "R-3", "share_of_atoms": 0.292, "formation_energy_eV_per_atom": -1.296, "structure_is_by_analogy": true}, {"formula": "YNi5", "space_group": "P6/mmm", "share_of_atoms": 0.25, "formation_energy_eV_per_atom": -0.292, "structure_is_from": "the Materials Project"}], "energy_above_that_mixture_meV_per_atom": 79}, "notes_on_the_results": {"notes": ["The crystal lies 99 meV per atom above another structure of this formula, one built by analogy with a form of LaNi₄Pt, in space group Cmmm. That structure has a formation energy of −0.471 eV per atom and 14.1 Å³ per atom, and is listed with 6 atoms in its primitive cell. On its own mesh of k-points, that structure's gap is zero in r²SCAN."]}, "run_times": {"relaxation_and_ground_state": ["The learned potential PET-OMat, first guess at the structure, which DFT may not use (6 atoms): 11 s on 4 vCPUs (AMD EPYC).", "r²SCAN single point, 8 runs: from 7 s (6 atoms, 8×8×8 k-mesh, light settings) to 79 s (12 atoms, 256 k-points, spin-polarised, light settings) on 4 vCPUs (Intel Xeon), summing to 4.7 min.", "r²SCAN single point (12 atoms, 500 k-points, spin-polarised): 26 s on 16 vCPUs (Intel Xeon).", "r²SCAN relaxation (6 atoms, 8×8×8 k-mesh, spin-polarised, 5 steps): 26 s on 4 vCPUs (Intel Xeon).", "r²SCAN relaxation (12 atoms, 256 k-points, spin-polarised, 5 steps): 34 s on 16 vCPUs (Intel Xeon).", "r²SCAN single point, 2 runs (spin-polarised, light settings): 3.6 min (6 atoms, 8×8×8 k-mesh) and 3.9 min (12 atoms, 256 k-points) on 4 vCPUs (Intel Xeon).", "r²SCAN single point with band energies (6 atoms, 10×10×10 k-mesh, bands at 108 k-points, spin-polarised): 32 s on 4 vCPUs (Intel Xeon).", "r²SCAN single point with density of states (6 atoms, 6×6×6 k-mesh, 12×12×12 k-mesh for the density of states, spin-polarised): 19 s on 4 vCPUs (Intel Xeon).", "r²SCAN+SOC single point with density of states (6 atoms, 6×6×6 k-mesh, 12×12×12 k-mesh for the density of states): 17 s on 16 vCPUs (AMD EPYC).", "Together these used 75 vCPU-minutes."]}}